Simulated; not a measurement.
{"formula": "Ca4Bi2O", "space_group": "I4/mmm", "property": "phonon spectrum", "method": {"name": "harmonic phonons by finite displacements in r²SCAN+rVV10", "program": "The DFT code for the forces and phonopy 4.13 for the interpolation, with our own scripts for the force constants and sums", "known_error": "In our tests of r²SCAN on insulators without moments, the highest optical frequency at Γ, without any longitudinal shift, was typically 1.3% from the measured one (91 crystals) and the entropy at 298 K 1.2% (62), with nine in ten within about 6 and 4%, but one soft polar mode was 30% too low."}, "notes": ["The force constants are from frozen waves at 10 distinct wavevectors, on a superlattice that is at least 13 Å across.", "The LO–TO splitting is from Born charges and ε∞ found by perturbation theory with r²SCAN.", "The optical frequencies at Γ are without the shift of the longitudinal modes.", "The sums over the modes are given whether or not the crystal survives to each temperature, and leave out anharmonicity and thermal expansion.", "An instability between the calculated wavevectors could be missed, as could a weak one to a uniform strain.", "The Debye temperature is that of a Debye spectrum with the same mean frequency, and can lie far from the usual one, which rests on the sound waves.", "The dispersion's lines are in the reciprocal axes of the conventional cell, and run from Γ up to the wave that doubles the primitive cell. A point with * is interpolated, which is least sure for the lowest branches, and can make a real mode imaginary. At ζ = 0 the longitudinal modes have their shift for that direction.", "Wavevectors q are in the reciprocal axes of the conventional cell.", "The vibrations are calculated without spin–orbit coupling, which can shift them with such heavy atoms.", "The remaining notes are on the crystal's structure and ground state.", "Without spin–orbit coupling, the gap in r²SCAN+rVV10 of a compound of Pb, Bi or Po can be far wider than the real one, as it is in PbTe and Bi₂Te₃.", "With spin–orbit coupling a gap in r²SCAN+rVV10 is usually too narrow, so it needn't be nearer the real one than the gap without."], "values": {"has_imaginary_modes": false, "highest_frequency_cm-1": 410, "optical_frequencies_at_gamma_cm-1": [63, 63, 71, 92, 124, 124, 145, 148, 148, 150, 150, 162, 163, 246, 246, 303, 328, 328], "highest_longitudinal_frequency_at_gamma_cm-1": 374, "frequencies_at_zone_boundary_cm-1": {"q = (1/2, 0, 1/2)": [27, 67, 68, 72, 78, 86, 105, 119, 122, 138, 148, 149, 165, 193, 204, 207, 227, 239, 270, 331, 410], "q = (0, 0, 1)": [32, 32, 58, 58, 63, 75, 126, 127, 127, 143, 143, 145, 152, 152, 162, 186, 246, 246, 326, 329, 329], "q = (1/2, 1/2, 0)": [69, 71, 71, 73, 74, 76, 105, 113, 114, 121, 141, 141, 152, 165, 195, 198, 216, 265, 326, 385, 386]}, "dispersion_cm-1": {"(ζ, 0, 0)": {"ζ = 0": [0, 0, 0, 63, 63, 71, 92, 124, 143, 145, 148, 150, 150, 156, 162, 163, 246, 252, 303, 328, 374], "ζ = 1/4*": [31, 41, 46, 65, 68, 87, 95, 122, 137, 139, 145, 148, 163, 163, 182, 187, 232, 261, 278, 328, 392], "ζ = 1/2": [26, 67, 72, 72, 77, 86, 99, 122, 131, 134, 138, 150, 169, 193, 205, 207, 225, 241, 270, 331, 410], "ζ = 3/4*": [29, 52, 61, 64, 78, 81, 106, 129, 133, 134, 137, 151, 160, 164, 191, 195, 233, 256, 280, 329, 381], "ζ = 1": [32, 32, 58, 58, 63, 75, 126, 127, 127, 143, 143, 145, 152, 152, 162, 186, 246, 246, 326, 329, 329]}, "(ζ, ζ, 0)": {"ζ = 0": [0, 0, 0, 63, 63, 71, 92, 124, 143, 145, 148, 150, 150, 156, 162, 163, 246, 252, 303, 328, 374], "ζ = 1/8*": [26, 31, 45, 51, 66, 88, 89, 127, 141, 141, 146, 147, 153, 156, 173, 178, 236, 261, 288, 336, 377], "ζ = 1/4": [45, 53, 53, 71, 78, 84, 99, 131, 132, 133, 140, 141, 153, 170, 186, 208, 220, 257, 283, 356, 383], "ζ = 3/8*": [61, 65, 71, 74, 78, 79, 100, 119, 124, 126, 139, 140, 152, 177, 186, 195, 229, 255, 311, 377, 387], "ζ = 1/2": [69, 71, 71, 73, 74, 76, 105, 113, 114, 121, 141, 141, 152, 165, 195, 198, 216, 265, 326, 385, 386]}, "(0, 0, ζ)": {"ζ = 0": [0, 0, 0, 63, 63, 92, 122, 124, 124, 148, 148, 150, 150, 162, 163, 177, 246, 246, 328, 328, 328], "ζ = 1/4*": [11, 11, 21, 62, 62, 90, 122, 124, 124, 147, 147, 151, 151, 159, 162, 179, 246, 246, 327, 328, 328], "ζ = 1/2": [22, 22, 40, 61, 61, 85, 124, 125, 125, 145, 145, 151, 151, 153, 162, 183, 246, 246, 327, 328, 328], "ζ = 3/4*": [29, 29, 55, 59, 59, 80, 126, 127, 127, 143, 143, 147, 151, 151, 162, 185, 247, 247, 326, 329, 329], "ζ = 1": [32, 32, 58, 58, 63, 75, 126, 127, 127, 143, 143, 145, 152, 152, 162, 186, 246, 246, 326, 329, 329]}}, "density_of_states": {"bin_width_cm-1": 25, "percent_of_modes": [0, 5, 15, 9, 9, 17, 10, 7, 6, 5, 4, 2, 1, 3, 2, 4, 1]}, "mean_frequency_cm-1": 161, "mean_frequency_by_element_cm-1": {"Ca": 172, "Bi": 76, "O": 290}, "debye_temperature_of_the_mean_frequency_K": 309, "widest_gap_cm-1": 0, "zero_point_energy_meV_per_atom": 30.0, "vibrational_free_energy_meV_per_atom": {"50 K": 29, "100 K": 24, "200 K": 2, "298 K": -30, "600 K": -173, "1000 K": -422}, "vibrational_entropy_J_per_K_mol_atoms": {"50 K": 5.1, "100 K": 13.8, "200 K": 27.3, "298 K": 36.4, "600 K": 53.2, "1000 K": 65.8}, "isochoric_heat_capacity_J_per_K_mol_atoms": {"50 K": 8.8, "100 K": 16.4, "200 K": 21.8, "298 K": 23.4, "600 K": 24.5, "1000 K": 24.8}, "isochoric_specific_heat_at_298_K_J_per_g_K": 0.276, "mean_on_site_force_constant_N_per_m": {"Ca": 79, "Bi": 81, "O": 91}, "rms_displacement_along_one_axis_at_298_K_Å": {"Ca": 0.109, "Bi": 0.096, "O": 0.17}, "rms_displacement_along_one_axis_at_0_K_Å": {"Ca": 0.054, "Bi": 0.035, "O": 0.074}, "rms_displacement_by_axis_at_298_K_Å": {"Ca": {"c": 0.127, "perpendicular to c": 0.099}, "Bi": {"c": 0.092, "perpendicular to c": 0.098}, "O": {"c": 0.271, "perpendicular to c": 0.082}}}, "structure": {"cell": {"a": 4.715, "c": 16.432}, "sites": [["Ca", "4c", 0, 0.5, 0], ["Ca", "4e", 0, 0, 0.1632], ["Bi", "4e", 0, 0, 0.3594], ["O", "2a", 0, 0, 0]], "relaxed_in": "r²SCAN+rVV10", "starting_structure": "a calculated one from the Materials Project"}, "ground_state": {"method": "r²SCAN+rVV10", "program": "dft", "energy_above_hull_meV_per_atom": 0, "magnetic_order": "none"}, "notes_on_the_results": {"notes": ["The zone's boundary is listed only where a wave doubles the cell. The softest mode there has 51% of its kinetic energy on Bi, 25% on O and 24% on Ca. O moves furthest.", "The spectrum has no gap wider than 6 cm⁻¹."]}, "run_times": {"this_property": ["r²SCAN+rVV10 single point (7 atoms, 256 k-points): 13 s on 4 vCPUs (AMD EPYC).", "r²SCAN+rVV10 single point, 48 runs: from 11 s (7 atoms, 256 k-points) to 64 s (28 atoms, 64 k-points) on 16 vCPUs (AMD EPYC), summing to 30 min.", "r²SCAN DFPT permittivity and Born charges with their ground state (7 atoms, 147 k-points, 1,176-point k-mesh for the density and further k-points of its own for the field's response): 1.7 min on 16 vCPUs (AMD EPYC).", "phonopy, phonon spectrum and thermal properties from given force constants (7 atoms): 2 s on 4 vCPUs (AMD EPYC).", "phonopy, phonon density of states from given force constants (7 atoms): 2 s on 4 vCPUs (AMD EPYC).", "phonopy, phonon dispersion from given force constants (7 atoms): 2 s on 4 vCPUs (AMD EPYC).", "Together these used 8.6 vCPU-hours."]}}